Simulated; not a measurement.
{"material": "amorphous Hf₀.₇Ga₀.₃O₁.₃₅N₀.₃₄ on 4H-SiC", "family": "amorphous insulators on GaN and silicon carbide", "design": {"channel": "4H-SiC", "host": "Hf", "guest": "Ga", "share": 0.3, "nitrogen": 0.2}, "what": "one periodic stack of partly crystallised Hf₀.₇Ga₀.₃O₁.₃₅N₀.₃₄ and 4H-SiC(0001), with two interfaces", "formula": "Ga11Hf26C120H24N15O58Si120", "method": "Quenched from the melt with the learned potential PET-MAD, and partly relaxed in r²SCAN with the channel's inner planes held. The barriers use this stack's line-up, HSE06 edges for the channel, and dielectric-dependent PBE0 edges for the vibrating glass. The channel is two mirrored halves, whose backs are capped with hydrogen and face each other across a gap.", "check_against_measurements": {"summary": "Barriers for holes were compared with 18 photoemission values from three groups, mostly of simple oxides on GaN. A change of insulator within one group's values was 0.63 eV off, against 1.03 eV for predicting no change, but among the metal oxides alone it was hardly better than predicting no change. Barriers for electrons failed the same check (1.6 eV off, no better than no change), and oxynitrides, the interface's own dipole and the other properties are unchecked.", "properties": {"barrier for holes": {"bar": "missed, with an error in a change of 0.63 eV, where 0.5 was allowed and predicting no change gives 1.03", "least_change_taken_as_resolved": "0.65 eV"}}, "failed": {"barrier for electrons": "an error in a change of 1.63 eV, against a bar of 0.50 and 1.60 for predicting no change"}}, "known_limit": "Against 12 measured cases on GaN and SiC, ten of this method's conduction edges were within about 0.8 eV, as often high as low. MgO's was about 3 eV too low, and that of an oxide of Al and Ti 1.5 eV too high. So a change in the barrier for electrons between insulators was no better than predicting none.", "caveats": ["By our own rule, a cell is partly crystallised if its cations' strongest Bragg peak is over half a perfect crystal's. Glassy ones have 0.15 to 0.4 of it, and some lie between.", "The hybrid's gaps of these glasses can miss those of real films by about 2 eV either way. Silica's is 9.9 eV against a measured 8.9 (Afanas'ev and Stesmans, 2000), and MgO's barriers on GaN are 2.3 eV for holes and 0.1 for electrons, against a measured 1.2 and 2.8 (Supardan and colleagues, 2019)."], "against_photoemission": "This very pair wasn't compared. In the check's HfO₂ on 4H-SiC, the insulator's conduction edge over the channel's valence edge is 0.23 eV above one group's measured value, and the barrier for holes is 0.57 eV above one group's measured value. Nitrogen moves the valence edge, and this design may miss by another amount.", "quench_ps": 13.8, "partly_crystallised": true, "strongest_bragg_peak_of_the_cations": 0.512, "barriers_ev": {"electrons": 0.328, "holes": 1.129}, "r2scan_gap_at_one_k_point_ev": 2.891, "largest_force_left_ev_angstrom": 0.049, "structure_from_learned_potential": {"lattice_angstrom": [[9.228, 5.328, 0.0], [-9.228, 5.328, 0.0], [0.0, 0.0, 43.216]], "sites_fractional": [["Si", 0.9931, 0.5007, 0.6341], ["Si", 0.1598, 0.8357, 0.6343], ["Si", 0.9953, 0.0022, 0.6358], ["Si", 0.1662, 0.3435, 0.6364], ["Si", 0.3312, 0.6725, 0.634], ["Si", 0.3287, 0.1658, 0.6334], ["Si", 0.4949, 0.5015, 0.6324], ["Si", 0.6643, 0.835, 0.6346], ["Si", 0.496, 0.0005, 0.634], ["Si", 0.6631, 0.337, 0.6331], ["Si", 0.8317, 0.6704, 0.6341], ["Si", 0.8316, 0.1695, 0.6342], ["C", 0.1611, 0.6685, 0.6205], ["C", 0.3285, 0.9993, 0.6192], ["C", 0.1626, 0.1706, 0.6215], ["C", 0.331, 0.5044, 0.6191], ["C", 0.4997, 0.8364, 0.6195], ["C", 0.4956, 0.3339, 0.619], ["C", 0.6646, 0.6684, 0.62], ["C", 0.8306, 0.0023, 0.6202], ["C", 0.6645, 0.1693, 0.6203], ["C", 0.8299, 0.5034, 0.6193], ["C", 0.996, 0.8368, 0.6198], ["C", 0.9971, 0.336, 0.6199], ["Si", 0.1656, 0.6669, 0.5762], ["Si", 0.3322, 0.9995, 0.5758], ["Si", 0.1655, 0.1674, 0.5768], ["Si", 0.3326, 0.5005, 0.5758], ["Si", 0.5002, 0.8338, 0.5759], ["Si", 0.4991, 0.3332, 0.5755], ["Si", 0.6664, 0.6672, 0.5759], ["Si", 0.833, 0.0005, 0.5762], ["Si", 0.6665, 0.167, 0.5761], ["Si", 0.833, 0.5008, 0.5756], ["Si", 0.9994, 0.8341, 0.576], ["Si", 0.9998, 0.3338, 0.5762], ["C", 0.1667, 0.5, 0.5614], ["C", 0.3333, 0.8333, 0.5614], ["C", 0.1667, 1.0, 0.5614], ["C", 0.3333, 0.3333, 0.5614], ["C", 0.5, 0.6667, 0.5614], ["C", 0.5, 0.1667, 0.5614], ["C", 0.6667, 0.5, 0.5614], ["C", 0.8333, 0.8333, 0.5614], ["C", 0.6667, 1.0, 0.5614], ["C", 0.8333, 0.3333, 0.5614], ["C", 0.0, 0.6667, 0.5614], ["C", 0.0, 0.1667, 0.5614], ["Si", 0.1667, 0.5, 0.5176], ["Si", 0.3333, 0.8333, 0.5176], ["Si", 0.1667, 1.0, 0.5176], ["Si", 0.3333, 0.3333, 0.5176], ["Si", 0.5, 0.6667, 0.5176], ["Si", 0.5, 0.1667, 0.5176], ["Si", 0.6667, 0.5, 0.5176], ["Si", 0.8333, 0.8333, 0.5176], ["Si", 0.6667, 1.0, 0.5176], ["Si", 0.8333, 0.3333, 0.5176], ["Si", 0.0, 0.6667, 0.5176], ["Si", 0.0, 0.1667, 0.5176], ["C", 0.1667, 0.6667, 0.503], ["C", 0.3333, 0.0, 0.503], ["C", 0.1667, 0.1667, 0.503], ["C", 0.3333, 0.5, 0.503], ["C", 0.5, 0.8333, 0.503], ["C", 0.5, 0.3333, 0.503], ["C", 0.6667, 0.6667, 0.503], ["C", 0.8333, 0.0, 0.503], ["C", 0.6667, 0.1667, 0.503], ["C", 0.8333, 0.5, 0.503], ["C", 0.0, 0.8333, 0.503], ["C", 0.0, 0.3333, 0.503], ["Si", 0.1667, 0.6667, 0.4593], ["Si", 0.3333, 0.0, 0.4593], ["Si", 0.1667, 0.1667, 0.4593], ["Si", 0.3333, 0.5, 0.4593], ["Si", 0.5, 0.8333, 0.4593], ["Si", 0.5, 0.3333, 0.4593], ["Si", 0.6667, 0.6667, 0.4593], ["Si", 0.8333, 0.0, 0.4593], ["Si", 0.6667, 0.1667, 0.4593], ["Si", 0.8333, 0.5, 0.4593], ["Si", 0.0, 0.8333, 0.4593], ["Si", 0.0, 0.3333, 0.4593], ["C", 1.0, 0.5, 0.4449], ["C", 0.1667, 0.8333, 0.4449], ["C", 0.0, 0.0, 0.4449], ["C", 0.1667, 0.3333, 0.4449], ["C", 0.3333, 0.6667, 0.4449], ["C", 0.3333, 0.1667, 0.4449], ["C", 0.5, 0.5, 0.4449], ["C", 0.6667, 0.8333, 0.4449], ["C", 0.5, 1.0, 0.4449], ["C", 0.6667, 0.3333, 0.4449], ["C", 0.8333, 0.6667, 0.4449], ["C", 0.8333, 0.1667, 0.4449], ["Si", 1.0, 0.5, 0.4011], ["Si", 0.1667, 0.8333, 0.4011], ["Si", 0.0, 0.0, 0.4011], ["Si", 0.1667, 0.3333, 0.4011], ["Si", 0.3333, 0.6667, 0.4011], ["Si", 0.3333, 0.1667, 0.4011], ["Si", 0.5, 0.5, 0.4011], ["Si", 0.6667, 0.8333, 0.4011], ["Si", 0.5, 1.0, 0.4011], ["Si", 0.6667, 0.3333, 0.4011], ["Si", 0.8333, 0.6667, 0.4011], ["Si", 0.8333, 0.1667, 0.4011], ["C", 0.1667, 0.6667, 0.3865], ["C", 0.3333, 0.0, 0.3865], ["C", 0.1667, 0.1667, 0.3865], ["C", 0.3333, 0.5, 0.3865], ["C", 0.5, 0.8333, 0.3865], ["C", 0.5, 0.3333, 0.3865], ["C", 0.6667, 0.6667, 0.3865], ["C", 0.8333, 0.0, 0.3865], ["C", 0.6667, 0.1667, 0.3865], ["C", 0.8333, 0.5, 0.3865], ["C", 0.0, 0.8333, 0.3865], ["C", 0.0, 0.3333, 0.3865], ["H", 0.1667, 0.6667, 0.3617], ["H", 0.3333, 0.0, 0.3617], ["H", 0.1667, 0.1667, 0.3617], ["H", 0.3333, 0.5, 0.3617], ["H", 0.5, 0.8333, 0.3617], ["H", 0.5, 0.3333, 0.3617], ["H", 0.6667, 0.6667, 0.3617], ["H", 0.8333, 0.0, 0.3617], ["H", 0.6667, 0.1667, 0.3617], ["H", 0.8333, 0.5, 0.3617], ["H", 0.0, 0.8333, 0.3617], ["H", 0.0, 0.3333, 0.3617], ["Si", 0.0023, 0.4992, 0.9999], ["Si", 0.1649, 0.829, 0.998], ["Si", 0.0037, 0.0057, 0.9987], ["Si", 0.1736, 0.339, 0.002], ["Si", 0.3375, 0.6662, 0.999], ["Si", 0.333, 0.1667, 0.9995], ["Si", 0.5038, 0.5, 0.9989], ["Si", 0.6712, 0.8326, 0.0012], ["Si", 0.4978, 0.0017, 0.9991], ["Si", 0.6693, 0.3317, 0.0005], ["Si", 0.8345, 0.6674, 0.9993], ["Si", 0.8302, 0.1603, 0.0021], ["C", 0.1691, 0.6657, 0.0137], ["C", 0.3309, 0.9983, 0.0132], ["C", 0.1694, 0.169, 0.0146], ["C", 0.3396, 0.5035, 0.0153], ["C", 0.5024, 0.8362, 0.0133], ["C", 0.5017, 0.3321, 0.0138], ["C", 0.669, 0.6653, 0.0146], ["C", 0.8362, 0.9987, 0.0156], ["C", 0.6646, 0.1646, 0.0151], ["C", 0.8356, 0.5012, 0.014], ["C", 0.001, 0.8345, 0.013], ["C", 0.0003, 0.3318, 0.0142], ["Si", 0.1671, 0.6666, 0.0578], ["Si", 0.3327, 0.9995, 0.0577], ["Si", 0.1671, 0.1668, 0.0583], ["Si", 0.3349, 0.501, 0.0585], ["Si", 0.5002, 0.8341, 0.0578], ["Si", 0.5001, 0.3331, 0.0579], ["Si", 0.6672, 0.6662, 0.0582], ["Si", 0.8341, 0.9996, 0.0587], ["Si", 0.6656, 0.1659, 0.0586], ["Si", 0.8337, 0.5007, 0.0581], ["Si", 0.0, 0.8335, 0.0575], ["Si", 0.0001, 0.3333, 0.0583], ["C", 0.1667, 0.5, 0.0727], ["C", 0.3333, 0.8333, 0.0727], ["C", 0.1667, 1.0, 0.0727], ["C", 0.3333, 0.3333, 0.0727], ["C", 0.5, 0.6667, 0.0727], ["C", 0.5, 0.1667, 0.0727], ["C", 0.6667, 0.5, 0.0727], ["C", 0.8333, 0.8333, 0.0727], ["C", 0.6667, 1.0, 0.0727], ["C", 0.8333, 0.3333, 0.0727], ["C", 0.0, 0.6667, 0.0727], ["C", 0.0, 0.1667, 0.0727], ["Si", 0.1667, 0.5, 0.1165], ["Si", 0.3333, 0.8333, 0.1165], ["Si", 0.1667, 1.0, 0.1165], ["Si", 0.3333, 0.3333, 0.1165], ["Si", 0.5, 0.6667, 0.1165], ["Si", 0.5, 0.1667, 0.1165], ["Si", 0.6667, 0.5, 0.1165], ["Si", 0.8333, 0.8333, 0.1165], ["Si", 0.6667, 1.0, 0.1165], ["Si", 0.8333, 0.3333, 0.1165], ["Si", 0.0, 0.6667, 0.1165], ["Si", 0.0, 0.1667, 0.1165], ["C", 0.1667, 0.6667, 0.1311], ["C", 0.3333, 0.0, 0.1311], ["C", 0.1667, 0.1667, 0.1311], ["C", 0.3333, 0.5, 0.1311], ["C", 0.5, 0.8333, 0.1311], ["C", 0.5, 0.3333, 0.1311], ["C", 0.6667, 0.6667, 0.1311], ["C", 0.8333, 0.0, 0.1311], ["C", 0.6667, 0.1667, 0.1311], ["C", 0.8333, 0.5, 0.1311], ["C", 0.0, 0.8333, 0.1311], ["C", 0.0, 0.3333, 0.1311], ["Si", 0.1667, 0.6667, 0.1748], ["Si", 0.3333, 0.0, 0.1748], ["Si", 0.1667, 0.1667, 0.1748], ["Si", 0.3333, 0.5, 0.1748], ["Si", 0.5, 0.8333, 0.1748], ["Si", 0.5, 0.3333, 0.1748], ["Si", 0.6667, 0.6667, 0.1748], ["Si", 0.8333, 0.0, 0.1748], ["Si", 0.6667, 0.1667, 0.1748], ["Si", 0.8333, 0.5, 0.1748], ["Si", 0.0, 0.8333, 0.1748], ["Si", 0.0, 0.3333, 0.1748], ["C", 1.0, 0.5, 0.1892], ["C", 0.1667, 0.8333, 0.1892], ["C", 0.0, 0.0, 0.1892], ["C", 0.1667, 0.3333, 0.1892], ["C", 0.3333, 0.6667, 0.1892], ["C", 0.3333, 0.1667, 0.1892], ["C", 0.5, 0.5, 0.1892], ["C", 0.6667, 0.8333, 0.1892], ["C", 0.5, 1.0, 0.1892], ["C", 0.6667, 0.3333, 0.1892], ["C", 0.8333, 0.6667, 0.1892], ["C", 0.8333, 0.1667, 0.1892], ["Si", 1.0, 0.5, 0.233], ["Si", 0.1667, 0.8333, 0.233], ["Si", 0.0, 0.0, 0.233], ["Si", 0.1667, 0.3333, 0.233], ["Si", 0.3333, 0.6667, 0.233], ["Si", 0.3333, 0.1667, 0.233], ["Si", 0.5, 0.5, 0.233], ["Si", 0.6667, 0.8333, 0.233], ["Si", 0.5, 1.0, 0.233], ["Si", 0.6667, 0.3333, 0.233], ["Si", 0.8333, 0.6667, 0.233], ["Si", 0.8333, 0.1667, 0.233], ["C", 0.1667, 0.6667, 0.2476], ["C", 0.3333, 0.0, 0.2476], ["C", 0.1667, 0.1667, 0.2476], ["C", 0.3333, 0.5, 0.2476], ["C", 0.5, 0.8333, 0.2476], ["C", 0.5, 0.3333, 0.2476], ["C", 0.6667, 0.6667, 0.2476], ["C", 0.8333, 0.0, 0.2476], ["C", 0.6667, 0.1667, 0.2476], ["C", 0.8333, 0.5, 0.2476], ["C", 0.0, 0.8333, 0.2476], ["C", 0.0, 0.3333, 0.2476], ["H", 0.1667, 0.6667, 0.2724], ["H", 0.3333, 0.0, 0.2724], ["H", 0.1667, 0.1667, 0.2724], ["H", 0.3333, 0.5, 0.2724], ["H", 0.5, 0.8333, 0.2724], ["H", 0.5, 0.3333, 0.2724], ["H", 0.6667, 0.6667, 0.2724], ["H", 0.8333, 0.0, 0.2724], ["H", 0.6667, 0.1667, 0.2724], ["H", 0.8333, 0.5, 0.2724], ["H", 0.0, 0.8333, 0.2724], ["H", 0.0, 0.3333, 0.2724], ["O", 0.3352, 0.6827, 0.6712], ["Hf", 0.908, 0.3117, 0.8163], ["O", 0.484, 0.9947, 0.6712], ["Hf", 0.3291, 0.9643, 0.7013], ["O", 0.9386, 0.7452, 0.7792], ["Hf", 0.4835, 0.324, 0.6997], ["N", 0.6992, 0.1251, 0.9067], ["O", 0.149, 0.8454, 0.6728], ["N", 0.3013, 0.4147, 0.9023], ["O", 0.8452, 0.4764, 0.9137], ["O", 0.5275, 0.2455, 0.8444], ["O", 0.1468, 0.4808, 0.7361], ["Hf", 0.4724, 0.6157, 0.8175], ["O", 0.2352, 0.1247, 0.9016], ["O", 0.3371, 0.162, 0.6714], ["N", 0.9745, 0.7974, 0.9037], ["Hf", 0.1285, 0.9531, 0.8706], ["Hf", 0.2055, 0.9368, 0.775], ["O", 0.41, 0.0805, 0.7853], ["O", 0.3478, 0.3538, 0.7269], ["O", 0.3462, 0.663, 0.9613], ["Hf", 0.6323, 0.1852, 0.7547], ["N", 0.9862, 0.1786, 0.7277], ["O", 0.3729, 0.4438, 0.7839], ["O", 0.8475, 0.6635, 0.8414], ["Hf", 0.8754, 0.1046, 0.8804], ["O", 0.7543, 0.1384, 0.8481], ["O", 0.4806, 0.4527, 0.8373], ["Ga", 0.5062, 0.5247, 0.7505], ["O", 0.1669, 0.619, 0.9021], ["O", 0.6401, 0.7779, 0.8411], ["N", 0.4872, 0.6549, 0.7235], ["O", 0.6612, 0.3538, 0.6712], ["O", 0.0097, 0.4922, 0.8462], ["Ga", 0.3393, 0.5377, 0.6932], ["O", 0.8336, 0.6672, 0.9595], ["O", 0.3241, 0.1639, 0.9609], ["O", 0.1964, 0.3573, 0.9642], ["Hf", 0.7958, 0.5406, 0.7626], ["N", 0.6593, 0.5131, 0.7216], ["Ga", 0.1461, 0.6544, 0.7452], ["Hf", 0.844, 0.2999, 0.9338], ["O", 0.8368, 0.6734, 0.6733], ["O", 0.6843, 0.8351, 0.9635], ["N", 0.953, 0.9759, 0.8597], ["O", 0.9645, 0.4877, 0.6724], ["Hf", 0.5671, 0.119, 0.8704], ["O", 0.1675, 0.7898, 0.8572], ["Hf", 0.4095, 0.3326, 0.877], ["Hf", 0.034, 0.6613, 0.9275], ["Hf", 0.0177, 0.6693, 0.8223], ["O", 0.8492, 0.968, 0.7975], ["O", 0.6585, 0.6357, 0.7798], ["Hf", 0.0563, 0.1063, 0.8197], ["O", 0.1543, 0.9557, 0.7293], ["O", 0.4778, 0.7847, 0.9063], ["O", 0.7786, 0.908, 0.9081], ["Ga", 0.6676, 0.6876, 0.7022], ["O", 0.9014, 0.48, 0.7929], ["N", 0.8302, 0.8416, 0.7261], ["N", 0.0106, 0.0247, 0.9592], ["N", 0.1694, 0.3758, 0.6753], ["Ga", 0.8929, 0.8596, 0.9364], ["O", 0.9954, 0.492, 0.9616], ["O", 0.4915, 0.0071, 0.9596], ["O", 0.4886, 0.4993, 0.671], ["O", 0.6429, 0.0006, 0.7324], ["Hf", 0.1347, 0.4315, 0.8761], ["O", 0.806, 0.1436, 0.9647], ["Hf", 0.6579, 0.9659, 0.8125], ["O", 0.5137, 0.7945, 0.7864], ["O", 0.9796, 0.9889, 0.6739], ["Ga", 0.8188, 0.502, 0.6972], ["Ga", 0.3715, 0.5299, 0.9392], ["O", 0.3772, 0.9826, 0.896], ["Hf", 0.6183, 0.9342, 0.9331], ["N", 0.0025, 0.2688, 0.9114], ["Ga", 0.4027, 0.0956, 0.9321], ["Hf", 0.7793, 0.7503, 0.8707], ["Hf", 0.4228, 0.2654, 0.8052], ["Ga", 0.8208, 0.823, 0.7704], ["O", 0.1146, 0.9302, 0.8183], ["O", 0.3185, 0.6051, 0.8476], ["O", 0.2051, 0.1513, 0.7809], ["Hf", 0.8122, 0.0137, 0.7071], ["O", 0.6027, 0.3521, 0.7766], ["O", 0.627, 0.5598, 0.8935], ["N", 0.7265, 0.1542, 0.7909], ["O", 0.7964, 0.3451, 0.7293], ["O", 0.4897, 0.9352, 0.8448], ["O", 0.8407, 0.1717, 0.6729], ["Ga", 0.4824, 0.8125, 0.7425], ["Hf", 0.1457, 0.206, 0.9321], ["O", 0.469, 0.1552, 0.723], ["O", 0.6804, 0.3297, 0.9622], ["Hf", 0.164, 0.2926, 0.7546], ["O", 0.9678, 0.6276, 0.7279], ["N", 0.3181, 0.8269, 0.7348], ["Hf", 0.6578, 0.4773, 0.932], ["O", 0.6766, 0.8341, 0.6729], ["N", 0.0345, 0.2541, 0.8487], ["O", 0.1545, 0.8112, 0.9601], ["O", 0.0473, 0.2798, 0.7915], ["Ga", 0.996, 0.8576, 0.7023], ["O", 0.1682, 0.7308, 0.7863], ["Hf", 0.3396, 0.7763, 0.8744], ["O", 0.2613, 0.1867, 0.8431], ["O", 0.5232, 0.2725, 0.9084], ["N", 0.5128, 0.5009, 0.9593], ["Hf", 0.9998, 0.3471, 0.7021]]}, "structure_after_r2scan": {"lattice_angstrom": [[9.228, 5.328, 0.0], [-9.228, 5.328, 0.0], [0.0, 0.0, 43.216]], "sites_fractional": [["Si", 0.994, 0.4985, 0.6342], ["Si", 0.1613, 0.8341, 0.6341], ["Si", 0.9967, 0.0006, 0.6354], ["Si", 0.1678, 0.3419, 0.6364], ["Si", 0.3329, 0.6709, 0.6343], ["Si", 0.3299, 0.164, 0.6333], ["Si", 0.4965, 0.4997, 0.6325], ["Si", 0.6655, 0.8331, 0.6346], ["Si", 0.4974, 0.9988, 0.6338], ["Si", 0.6646, 0.3353, 0.633], ["Si", 0.8328, 0.6684, 0.634], ["Si", 0.833, 0.1677, 0.6343], ["C", 0.1626, 0.6669, 0.6207], ["C", 0.3299, 0.998, 0.6191], ["C", 0.1641, 0.1691, 0.6214], ["C", 0.3327, 0.5033, 0.6192], ["C", 0.5007, 0.8347, 0.6194], ["C", 0.4968, 0.3324, 0.6191], ["C", 0.6657, 0.6667, 0.62], ["C", 0.8315, 0.0008, 0.6201], ["C", 0.6658, 0.1679, 0.6204], ["C", 0.8312, 0.5019, 0.6192], ["C", 0.9971, 0.8351, 0.6197], ["C", 0.9983, 0.3343, 0.62], ["Si", 0.1658, 0.6665, 0.5763], ["Si", 0.3324, 0.9992, 0.5758], ["Si", 0.1658, 0.1672, 0.5767], ["Si", 0.3329, 0.5003, 0.5759], ["Si", 0.5004, 0.8334, 0.576], ["Si", 0.4992, 0.3329, 0.5756], ["Si", 0.6666, 0.6668, 0.5759], ["Si", 0.833, 0.0002, 0.5762], ["Si", 0.6667, 0.1667, 0.5761], ["Si", 0.8331, 0.5005, 0.5757], ["Si", 0.9995, 0.8337, 0.576], ["Si", 1.0, 0.3334, 0.5762], ["C", 0.1667, 0.5, 0.5614], ["C", 0.3333, 0.8333, 0.5614], ["C", 0.1667, 1.0, 0.5614], ["C", 0.3333, 0.3333, 0.5614], ["C", 0.5, 0.6667, 0.5614], ["C", 0.5, 0.1667, 0.5614], ["C", 0.6667, 0.5, 0.5614], ["C", 0.8333, 0.8333, 0.5614], ["C", 0.6667, 1.0, 0.5614], ["C", 0.8333, 0.3333, 0.5614], ["C", 0.0, 0.6667, 0.5614], ["C", 0.0, 0.1667, 0.5614], ["Si", 0.1667, 0.5, 0.5176], ["Si", 0.3333, 0.8333, 0.5176], ["Si", 0.1667, 1.0, 0.5176], ["Si", 0.3333, 0.3333, 0.5176], ["Si", 0.5, 0.6667, 0.5176], ["Si", 0.5, 0.1667, 0.5176], ["Si", 0.6667, 0.5, 0.5176], ["Si", 0.8333, 0.8333, 0.5176], ["Si", 0.6667, 1.0, 0.5176], ["Si", 0.8333, 0.3333, 0.5176], ["Si", 0.0, 0.6667, 0.5176], ["Si", 0.0, 0.1667, 0.5176], ["C", 0.1667, 0.6667, 0.503], ["C", 0.3333, 0.0, 0.503], ["C", 0.1667, 0.1667, 0.503], ["C", 0.3333, 0.5, 0.503], ["C", 0.5, 0.8333, 0.503], ["C", 0.5, 0.3333, 0.503], ["C", 0.6667, 0.6667, 0.503], ["C", 0.8333, 0.0, 0.503], ["C", 0.6667, 0.1667, 0.503], ["C", 0.8333, 0.5, 0.503], ["C", 0.0, 0.8333, 0.503], ["C", 0.0, 0.3333, 0.503], ["Si", 0.1667, 0.6667, 0.4593], ["Si", 0.3333, 0.0, 0.4593], ["Si", 0.1667, 0.1667, 0.4593], ["Si", 0.3333, 0.5, 0.4593], ["Si", 0.5, 0.8333, 0.4593], ["Si", 0.5, 0.3333, 0.4593], ["Si", 0.6667, 0.6667, 0.4593], ["Si", 0.8333, 0.0, 0.4593], ["Si", 0.6667, 0.1667, 0.4593], ["Si", 0.8333, 0.5, 0.4593], ["Si", 0.0, 0.8333, 0.4593], ["Si", 0.0, 0.3333, 0.4593], ["C", 1.0, 0.5, 0.4449], ["C", 0.1667, 0.8333, 0.4449], ["C", 0.0, 0.0, 0.4449], ["C", 0.1667, 0.3333, 0.4449], ["C", 0.3333, 0.6667, 0.4449], ["C", 0.3333, 0.1667, 0.4449], ["C", 0.5, 0.5, 0.4449], ["C", 0.6667, 0.8333, 0.4449], ["C", 0.5, 1.0, 0.4449], ["C", 0.6667, 0.3333, 0.4449], ["C", 0.8333, 0.6667, 0.4449], ["C", 0.8333, 0.1667, 0.4449], ["Si", 1.0, 0.5, 0.4011], ["Si", 0.1667, 0.8333, 0.4011], ["Si", 0.0, 0.0, 0.4011], ["Si", 0.1667, 0.3333, 0.4011], ["Si", 0.3333, 0.6667, 0.4011], ["Si", 0.3333, 0.1667, 0.4011], ["Si", 0.5, 0.5, 0.4011], ["Si", 0.6667, 0.8333, 0.4011], ["Si", 0.5, 1.0, 0.4011], ["Si", 0.6667, 0.3333, 0.4011], ["Si", 0.8333, 0.6667, 0.4011], ["Si", 0.8333, 0.1667, 0.4011], ["C", 0.1667, 0.6667, 0.3865], ["C", 0.3333, 0.0, 0.3865], ["C", 0.1667, 0.1667, 0.3865], ["C", 0.3333, 0.5, 0.3865], ["C", 0.5, 0.8333, 0.3865], ["C", 0.5, 0.3333, 0.3865], ["C", 0.6667, 0.6667, 0.3865], ["C", 0.8333, 0.0, 0.3865], ["C", 0.6667, 0.1667, 0.3865], ["C", 0.8333, 0.5, 0.3865], ["C", 0.0, 0.8333, 0.3865], ["C", 0.0, 0.3333, 0.3865], ["H", 0.1667, 0.6667, 0.3617], ["H", 0.3333, 0.0, 0.3617], ["H", 0.1667, 0.1667, 0.3617], ["H", 0.3333, 0.5, 0.3617], ["H", 0.5, 0.8333, 0.3617], ["H", 0.5, 0.3333, 0.3617], ["H", 0.6667, 0.6667, 0.3617], ["H", 0.8333, 0.0, 0.3617], ["H", 0.6667, 0.1667, 0.3617], ["H", 0.8333, 0.5, 0.3617], ["H", 0.0, 0.8333, 0.3617], ["H", 0.0, 0.3333, 0.3617], ["Si", 0.0028, 0.4972, 0.0003], ["Si", 0.1655, 0.8274, 0.998], ["Si", 0.0038, 0.0037, 0.9983], ["Si", 0.1724, 0.3358, 0.0022], ["Si", 0.3368, 0.6632, 0.9989], ["Si", 0.3341, 0.1655, 0.9997], ["Si", 0.503, 0.4995, 0.9979], ["Si", 0.6701, 0.8325, 0.0017], ["Si", 0.499, 0.9995, 0.9993], ["Si", 0.6699, 0.3301, 0.0007], ["Si", 0.8345, 0.6661, 0.9994], ["Si", 0.8313, 0.1601, 0.0025], ["C", 0.1693, 0.6645, 0.0137], ["C", 0.3316, 0.9969, 0.0131], ["C", 0.1695, 0.1667, 0.0147], ["C", 0.3388, 0.5011, 0.0151], ["C", 0.5012, 0.8338, 0.0138], ["C", 0.5024, 0.3319, 0.0135], ["C", 0.6686, 0.6645, 0.0143], ["C", 0.8366, 0.9977, 0.0156], ["C", 0.6651, 0.1635, 0.0153], ["C", 0.8358, 0.5, 0.014], ["C", 0.0014, 0.8331, 0.0128], ["C", 0.0006, 0.3306, 0.0148], ["Si", 0.1672, 0.6663, 0.0577], ["Si", 0.3327, 0.9991, 0.0576], ["Si", 0.167, 0.1662, 0.0582], ["Si", 0.335, 0.5006, 0.0583], ["Si", 0.4998, 0.8336, 0.0579], ["Si", 0.5001, 0.3333, 0.0577], ["Si", 0.6669, 0.6658, 0.058], ["Si", 0.8343, 0.9994, 0.0587], ["Si", 0.6656, 0.1657, 0.0586], ["Si", 0.8338, 0.5005, 0.0581], ["Si", 1.0, 0.8333, 0.0574], ["Si", 0.0002, 0.3331, 0.0585], ["C", 0.1667, 0.5, 0.0727], ["C", 0.3333, 0.8333, 0.0727], ["C", 0.1667, 1.0, 0.0727], ["C", 0.3333, 0.3333, 0.0727], ["C", 0.5, 0.6667, 0.0727], ["C", 0.5, 0.1667, 0.0727], ["C", 0.6667, 0.5, 0.0727], ["C", 0.8333, 0.8333, 0.0727], ["C", 0.6667, 1.0, 0.0727], ["C", 0.8333, 0.3333, 0.0727], ["C", 0.0, 0.6667, 0.0727], ["C", 0.0, 0.1667, 0.0727], ["Si", 0.1667, 0.5, 0.1165], ["Si", 0.3333, 0.8333, 0.1165], ["Si", 0.1667, 1.0, 0.1165], ["Si", 0.3333, 0.3333, 0.1165], ["Si", 0.5, 0.6667, 0.1165], ["Si", 0.5, 0.1667, 0.1165], ["Si", 0.6667, 0.5, 0.1165], ["Si", 0.8333, 0.8333, 0.1165], ["Si", 0.6667, 1.0, 0.1165], ["Si", 0.8333, 0.3333, 0.1165], ["Si", 0.0, 0.6667, 0.1165], ["Si", 0.0, 0.1667, 0.1165], ["C", 0.1667, 0.6667, 0.1311], ["C", 0.3333, 0.0, 0.1311], ["C", 0.1667, 0.1667, 0.1311], ["C", 0.3333, 0.5, 0.1311], ["C", 0.5, 0.8333, 0.1311], ["C", 0.5, 0.3333, 0.1311], ["C", 0.6667, 0.6667, 0.1311], ["C", 0.8333, 0.0, 0.1311], ["C", 0.6667, 0.1667, 0.1311], ["C", 0.8333, 0.5, 0.1311], ["C", 0.0, 0.8333, 0.1311], ["C", 0.0, 0.3333, 0.1311], ["Si", 0.1667, 0.6667, 0.1748], ["Si", 0.3333, 0.0, 0.1748], ["Si", 0.1667, 0.1667, 0.1748], ["Si", 0.3333, 0.5, 0.1748], ["Si", 0.5, 0.8333, 0.1748], ["Si", 0.5, 0.3333, 0.1748], ["Si", 0.6667, 0.6667, 0.1748], ["Si", 0.8333, 0.0, 0.1748], ["Si", 0.6667, 0.1667, 0.1748], ["Si", 0.8333, 0.5, 0.1748], ["Si", 0.0, 0.8333, 0.1748], ["Si", 0.0, 0.3333, 0.1748], ["C", 1.0, 0.5, 0.1892], ["C", 0.1667, 0.8333, 0.1892], ["C", 0.0, 0.0, 0.1892], ["C", 0.1667, 0.3333, 0.1892], ["C", 0.3333, 0.6667, 0.1892], ["C", 0.3333, 0.1667, 0.1892], ["C", 0.5, 0.5, 0.1892], ["C", 0.6667, 0.8333, 0.1892], ["C", 0.5, 1.0, 0.1892], ["C", 0.6667, 0.3333, 0.1892], ["C", 0.8333, 0.6667, 0.1892], ["C", 0.8333, 0.1667, 0.1892], ["Si", 1.0, 0.5, 0.233], ["Si", 0.1667, 0.8333, 0.233], ["Si", 0.0, 0.0, 0.233], ["Si", 0.1667, 0.3333, 0.233], ["Si", 0.3333, 0.6667, 0.233], ["Si", 0.3333, 0.1667, 0.233], ["Si", 0.5, 0.5, 0.233], ["Si", 0.6667, 0.8333, 0.233], ["Si", 0.5, 1.0, 0.233], ["Si", 0.6667, 0.3333, 0.233], ["Si", 0.8333, 0.6667, 0.233], ["Si", 0.8333, 0.1667, 0.233], ["C", 0.1667, 0.6667, 0.2476], ["C", 0.3333, 0.0, 0.2476], ["C", 0.1667, 0.1667, 0.2476], ["C", 0.3333, 0.5, 0.2476], ["C", 0.5, 0.8333, 0.2476], ["C", 0.5, 0.3333, 0.2476], ["C", 0.6667, 0.6667, 0.2476], ["C", 0.8333, 0.0, 0.2476], ["C", 0.6667, 0.1667, 0.2476], ["C", 0.8333, 0.5, 0.2476], ["C", 0.0, 0.8333, 0.2476], ["C", 0.0, 0.3333, 0.2476], ["H", 0.1667, 0.6667, 0.2724], ["H", 0.3333, 0.0, 0.2724], ["H", 0.1667, 0.1667, 0.2724], ["H", 0.3333, 0.5, 0.2724], ["H", 0.5, 0.8333, 0.2724], ["H", 0.5, 0.3333, 0.2724], ["H", 0.6667, 0.6667, 0.2724], ["H", 0.8333, 0.0, 0.2724], ["H", 0.6667, 0.1667, 0.2724], ["H", 0.8333, 0.5, 0.2724], ["H", 0.0, 0.8333, 0.2724], ["H", 0.0, 0.3333, 0.2724], ["O", 0.3387, 0.68, 0.6716], ["Hf", 0.9149, 0.3036, 0.8161], ["O", 0.4869, 0.9915, 0.6711], ["Hf", 0.3327, 0.9568, 0.7012], ["O", 0.9482, 0.7416, 0.7786], ["Hf", 0.4854, 0.3155, 0.6995], ["N", 0.7089, 0.1152, 0.9068], ["O", 0.1515, 0.8436, 0.6727], ["N", 0.3106, 0.4052, 0.9017], ["O", 0.8521, 0.4717, 0.9141], ["O", 0.5294, 0.232, 0.8445], ["O", 0.1526, 0.4728, 0.7364], ["Hf", 0.4804, 0.6071, 0.8172], ["O", 0.2481, 0.1074, 0.9029], ["O", 0.3391, 0.1585, 0.6713], ["N", 0.9805, 0.7881, 0.9033], ["Hf", 0.135, 0.945, 0.8703], ["Hf", 0.2107, 0.9269, 0.7746], ["O", 0.4165, 0.072, 0.785], ["O", 0.3519, 0.3477, 0.7266], ["O", 0.3466, 0.6596, 0.9614], ["Hf", 0.6348, 0.1768, 0.7551], ["N", 0.9879, 0.174, 0.7274], ["O", 0.3803, 0.4352, 0.7838], ["O", 0.8577, 0.6561, 0.8414], ["Hf", 0.8813, 0.0956, 0.8809], ["O", 0.7613, 0.1317, 0.8479], ["O", 0.4912, 0.4454, 0.8366], ["Ga", 0.513, 0.5177, 0.7503], ["O", 0.1742, 0.6083, 0.9023], ["O", 0.6488, 0.7681, 0.8407], ["N", 0.4915, 0.6478, 0.7235], ["O", 0.6635, 0.3503, 0.6711], ["O", 0.02, 0.4846, 0.846], ["Ga", 0.3438, 0.5332, 0.6931], ["O", 0.8344, 0.6632, 0.9594], ["O", 0.3283, 0.1631, 0.961], ["O", 0.1893, 0.3459, 0.9647], ["Hf", 0.8029, 0.534, 0.7632], ["N", 0.6639, 0.5078, 0.7217], ["Ga", 0.1505, 0.6457, 0.7454], ["Hf", 0.8508, 0.2933, 0.9334], ["O", 0.8384, 0.6698, 0.6733], ["O", 0.6781, 0.8356, 0.9641], ["N", 0.9607, 0.9671, 0.86], ["O", 0.9653, 0.4829, 0.6724], ["Hf", 0.5766, 0.1107, 0.8708], ["O", 0.1796, 0.7827, 0.8581], ["Hf", 0.4257, 0.3295, 0.8766], ["Hf", 0.0424, 0.6527, 0.9277], ["Hf", 0.0285, 0.6614, 0.823], ["O", 0.8579, 0.9615, 0.7975], ["O", 0.6663, 0.6299, 0.7798], ["Hf", 0.0647, 0.0998, 0.8197], ["O", 0.1579, 0.9497, 0.729], ["O", 0.4774, 0.7448, 0.908], ["O", 0.7793, 0.8957, 0.9082], ["Ga", 0.6723, 0.6822, 0.7018], ["O", 0.9072, 0.4735, 0.7934], ["N", 0.8344, 0.8372, 0.7256], ["N", 0.0152, 0.0218, 0.9586], ["N", 0.1724, 0.3741, 0.6754], ["Ga", 0.9062, 0.8577, 0.9354], ["O", 0.9984, 0.4883, 0.962], ["O", 0.4951, 0.0027, 0.9599], ["O", 0.4916, 0.495, 0.6711], ["O", 0.6441, 0.9928, 0.7324], ["Hf", 0.1416, 0.4199, 0.8761], ["O", 0.8126, 0.1453, 0.9652], ["Hf", 0.6656, 0.9578, 0.8124], ["O", 0.5203, 0.7881, 0.7864], ["O", 0.9822, 0.988, 0.6736], ["Ga", 0.8206, 0.4969, 0.6974], ["Ga", 0.3998, 0.5579, 0.9339], ["O", 0.4013, 0.9654, 0.899], ["Hf", 0.612, 0.9218, 0.9325], ["N", 0.01, 0.2627, 0.911], ["Ga", 0.4003, 0.088, 0.9316], ["Hf", 0.7859, 0.7399, 0.8704], ["Hf", 0.4278, 0.2564, 0.8051], ["Ga", 0.8282, 0.817, 0.7699], ["O", 0.1251, 0.9206, 0.8186], ["O", 0.328, 0.5972, 0.8474], ["O", 0.2098, 0.1412, 0.7806], ["Hf", 0.8138, 0.0092, 0.7066], ["O", 0.6083, 0.345, 0.7768], ["O", 0.6313, 0.5463, 0.8926], ["N", 0.734, 0.1463, 0.7906], ["O", 0.7973, 0.3377, 0.7295], ["O", 0.5008, 0.9238, 0.8462], ["O", 0.8438, 0.1686, 0.673], ["Ga", 0.4856, 0.8046, 0.7426], ["Hf", 0.1608, 0.2071, 0.933], ["O", 0.4722, 0.1479, 0.7228], ["O", 0.6825, 0.3278, 0.9625], ["Hf", 0.1678, 0.2831, 0.7541], ["O", 0.9719, 0.616, 0.7283], ["N", 0.3212, 0.8217, 0.7354], ["Hf", 0.6644, 0.4737, 0.9328], ["O", 0.6786, 0.8308, 0.6728], ["N", 0.0369, 0.2431, 0.8486], ["O", 0.1564, 0.8086, 0.9601], ["O", 0.056, 0.2726, 0.7915], ["Ga", 0.001, 0.8592, 0.7015], ["O", 0.1749, 0.7207, 0.7866], ["Hf", 0.3482, 0.7646, 0.8747], ["O", 0.2669, 0.1802, 0.8434], ["O", 0.532, 0.2631, 0.9084], ["N", 0.5153, 0.5012, 0.9579], ["Hf", 0.0026, 0.344, 0.7023]]}, "definitions": "The barrier for holes is the channel's valence edge less the insulator's, and that for electrons is the insulator's conduction edge less the channel's. By our own rule, the glass's valence edge passes over one filled level for every 20 anions, which in oxides usually puts it 0.2 to 0.7 eV under the highest, and with nitrogen can put it further. Its conduction edge passes over up to as many empty levels that are spread over fewer than ten atoms.", "run_times": ["r²SCAN and HSE06 on the channel's crystal (8 atoms): 8 s on 16 vCPUs (Intel Xeon).", "melt, quench and vibrations of the glass with PET-MAD, 6 runs (107 atoms): 1,908 to 2,082 s each on 4 vCPUs (AMD EPYC).", "r²SCAN relaxation of the glass in the DFT code, 6 runs (107 atoms): 168 to 627 s each on 16 vCPUs (AMD EPYC, Intel Xeon).", "levels of the glass in the DFT code, once with HSE06 and twice with dielectric-dependent PBE0, 6 runs (107 atoms): 485 to 1,202 s each on 16 vCPUs (AMD EPYC, Intel Xeon).", "melt and quench of the insulator on the channel with PET-MAD, 10 runs (278 atoms): 1,210 to 4,407 s each on 16 vCPUs (AMD EPYC).", "r²SCAN relaxation of the stack in the DFT code, 10 runs (374 atoms): 203 to 678 s each on 16 vCPUs (AMD EPYC, Intel Xeon)."]}